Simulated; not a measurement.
{"formula": "Ba2Bi2O2S3", "space_group": "C2/m", "property": "surface energy and band edges", "of": {"face": "(2 0 -1)", "termination": "S, with Bi at 1.36 Å beneath it as cut"}, "method": {"name": "r²SCAN+rVV10 on a slab, with HSE06 for the band edges that are marked so", "program": "dft", "known_error": "In our tests on ten faces, ionisation energies were on average 0.4 eV off in HSE06 and 0.8 in r²SCAN, and up to 1.1 and 1.7 too low (MgO), and seven faces' affinities 0.3 and 0.4 eV off on average, and up to 0.9 and 1.2; the surface energy is untested."}, "notes": ["The cut breaks 12.2 Ba–S (3.36 Å) bonds per nm², for the two new faces together.", "The slab is bare and stoichiometric. A learned potential (PET-OMat) chose its cut and starting positions, from which r²SCAN+rVV10 relaxed it, with its middle held. A reconstruction may have been missed.", "The remaining notes are on the crystal's structure and ground state.", "Without spin–orbit coupling, the gap in r²SCAN+rVV10 of a compound of Pb, Bi or Po can be far wider than the real one, as it is in PbTe and Bi₂Te₃.", "With spin–orbit coupling a gap in r²SCAN+rVV10 is usually too narrow, so it needn't be nearer the real one than the gap without."], "structure": {"cell": {"a": 13.59, "b": 4.06, "c": 9.697, "beta": 124.8}, "sites": [["Ba", "4i", 0.0911, 0, 0.3905], ["Bi", "4i", 0.3139, 0, 0.8697], ["O", "4i", 0.3147, 0, 0.6573], ["S", "2a", 0, 0, 0], ["S", "4i", 0.3581, 0, 0.2723]], "relaxed_in": "r²SCAN+rVV10", "starting_structure": "a calculated one, made by putting other elements into a structure from the Materials Project or the Crystallography Open Database and relaxing it with the learned potential PET-OMat", "slab": {"atoms": 27, "thickness_A": 20.1, "surface_cell": {"a": 4.06, "b": 8.31, "gamma": 75.9}}}, "values": {"surface_energy_J_per_m2": 0.49, "ionisation_energy_eV": 5.03, "electron_affinity_eV": 3.16, "ionisation_energy_hse06_eV": 5.23, "electron_affinity_hse06_eV": 3.01, "gap_at_face_eV": 1.88, "tensile_surface_stress_averaged_over_directions_N_per_m": -0.1, "outer_atoms_move_out_from_slab_middle_A": {"S": -0.17}}, "ground_state": {"method": "r²SCAN+rVV10", "program": "dft", "energy_above_hull_meV_per_atom": 0, "magnetic_order": "none"}, "notes_on_the_results": {"notes": ["The values leave out spin–orbit coupling, which takes the crystal's gap from 1.88 to 1.48 eV, and can move both band edges."]}, "run_times": {"this_property": ["The learned potential PET-OMat, first guess at the structure, which DFT may not use (9 atoms): 6 s on 4 vCPUs (AMD EPYC).", "The learned potential PET-OMat, screening and relaxations of candidate slabs, 3 runs (at most 128 atoms): from 24 s (1 face) to 3.2 min (14 faces) on 16 vCPUs (AMD EPYC), summing to 4.5 min.", "r²SCAN+rVV10 relaxation in a fixed cell, 8 runs (cell with vacuum): from 14 s (18 atoms, 8 k-points, 8 steps) to 97 s (81 atoms, 4 k-points, 8 steps) on 16 vCPUs, summing to 6.8 min.", "r²SCAN+rVV10 single point, 4 runs: from 13 s (9 atoms, 72 k-points) to 35 s (18 atoms, 15 k-points, cell with vacuum) on 4 vCPUs (Intel Xeon), summing to 87 s.", "r²SCAN+rVV10 single point, 12 runs: from 7 s (9 atoms, 153 k-points) to 69 s (81 atoms, 6 k-points, cell with vacuum) on 16 vCPUs, summing to 6.0 min.", "r²SCAN+rVV10 single point with band energies, 4 runs (cell with vacuum): from 36 s (27 atoms, 15 k-points, bands at 32 k-points) to 2.0 min (54 atoms, 9 k-points, bands at 20 k-points) on 16 vCPUs, summing to 5.8 min.", "r²SCAN+rVV10 single point with band energies, 2 runs (9 atoms, bands at 1 k-point): 11 s (36 k-points) and 13 s (54 k-points) on 4 vCPUs (Intel Xeon).", "HSE06 single point with band energies (9 atoms, 54 k-points, bands at 4 k-points): 20 s on 16 vCPUs (Intel Xeon).", "HSE06 single point, 4 runs (cell with vacuum): from 38 s (18 atoms, 9 k-points) to 2.9 min (54 atoms, 4 k-points) on 16 vCPUs, summing to 6.8 min.", "Together these used 8.2 vCPU-hours.", "These runs were for 4 cuts of its faces together."]}}